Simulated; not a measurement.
{"formula": "CeSc2Br6", "space_group": "C2/m", "property": "electric field gradients and quadrupole couplings", "method": {"name": "r²SCAN+rVV10", "program": "dft", "known_error": "In our tests on 74 crystals, none a known magnet or with a U, 83 quadrupole couplings lay typically 10% from the measured ones, but small ones can be far off, and in four salts with nearly degenerate d orbitals Fe's Mössbauer splittings were mostly 1.6 to 3 times too large."}, "notes": ["The gradients are for atoms at rest. Vzz is the tensor's principal value of largest size. A coupling is the size of eQVzz/h, for the isotope's tabulated quadrupole moment Q (Stone, IAEA, INDC(NDS)-0833, 2021). A site's number counts its element's sites in the structure's order.", "Spin–orbit coupling is left out, which can move the gradients at and beside Ce. In our tests it moved some heavy elements' by next to nothing, and Bi's in Bi₂Se₃ by over half.", "The gradients are those of the magnetic state, whose order, uneven filling of the orbitals or slight distortion can give a site a gradient or an asymmetry that the structure's symmetry forbids. Where it makes a site's atoms differ, the largest is given. An NQR line leaves out the hyperfine field of that order, which would split it.", "The remaining notes are on the crystal's structure and ground state.", "r²SCAN leaves the 4f electron of trivalent Ce at the Fermi level, which can make an insulator a metal. A partly filled 4f shell has several states in r²SCAN, and a calculation can end in one that is up to 0.1 eV per atom above the lowest.", "Beside the open 4f shell of trivalent Ce, Eu or Yb, the gap in r²SCAN+rVV10 usually opens at the 4f levels, and was 4 to 8 times too narrow in our tests on five oxides.", "r²SCAN+rVV10 can choose the wrong magnetic order, or give one to a crystal that really has none."], "caution": "Some of these results are doubtful; see the notes after them.", "values": {"sites": {"Ce": {"Vzz_1e21_V_per_m2": null}, "Sc": {"Vzz_1e21_V_per_m2": 1.05, "asymmetry": 0.96, "isotope": "45Sc", "quadrupole_coupling_size_MHz": 5.56, "highest_NQR_line_MHz": 1.07}, "Br1": {"Vzz_1e21_V_per_m2": -6.41, "asymmetry": 0.28, "Vzz_axis": "at 79° to its shortest bond (to Sc)", "isotope": "79Br", "quadrupole_coupling_size_MHz": 47.9, "highest_NQR_line_MHz": 24.2}, "Br2": {"Vzz_1e21_V_per_m2": -4.11, "asymmetry": 1.0, "isotope": "79Br", "quadrupole_coupling_size_MHz": 30.7, "highest_NQR_line_MHz": 17.7}, "Br3": {"Vzz_1e21_V_per_m2": 6.17, "asymmetry": 0.45, "Vzz_axis": "at 15° to its shortest bond (to Sc)", "isotope": "79Br", "quadrupole_coupling_size_MHz": 46.1, "highest_NQR_line_MHz": 23.8}}}, "structure": {"cell": {"a": 13.868, "b": 3.809, "c": 11.053, "beta": 118.25}, "sites": [["Ce", "2a", 0, 0, 0], ["Sc", "4i", 0.3463, 0, 0.6893], ["Br", "4i", 0.0006, 0, 0.2741], ["Br", "4i", 0.3162, 0, 0.4171], ["Br", "4i", 0.3105, 0, 0.9083]], "relaxed_in": "r²SCAN+rVV10", "starting_structure": "a calculated one from the Alexandria database"}, "ground_state": {"method": "r²SCAN+rVV10", "program": "dft", "energy_above_hull_meV_per_atom": 68, "magnetic_order": "antiferromagnetic"}, "notes_on_the_results": {"notes": ["In 10²¹ V/m², Vzz comes out as +10.5 (asymmetry 0.48) at Ce. That isn't given as a value, since the f shell may be partly filled, and this calculation can't be relied on for which of its orbitals are filled.", "Where the asymmetry is near 1, Vzz's sign and axis say little."]}, "run_times": {"this_property": ["r²SCAN+rVV10 single point with electric field gradients, 3 runs (18 atoms, 200 k-points, spin-polarised): 2.9 to 6.1 min each on 16 vCPUs (Intel Xeon), summing to 12 min.", "r²SCAN+rVV10 single point (18 atoms, 200 k-points, spin-polarised): 6.8 min on 16 vCPUs (Intel Xeon).", "Together these used 5.0 vCPU-hours."]}}